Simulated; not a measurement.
{"formula": "La2Ir4Ga3Sn", "space_group": "P-4m2", "property": "Mössbauer parameters", "of": {"nucleus": "119Sn"}, "method": {"name": "r²SCAN", "program": "dft", "known_error": "In our tests its isomer shifts missed 27 measured ones by 0.12 mm/s on average, and its splittings were typically a quarter off, and too large for tin(II)."}, "notes": ["The parameters are for atoms at rest. Velocities are for the γ ray of 23.87 keV. The splitting has the sign of eQVzz, for the excited level's tabulated quadrupole moment Q of −132 mb (Stone, IAEA, INDC(NDS)-0833, 2021).", "The isomer shift is against CaSnO₃ or SnO₂, from the density at the nucleus by a straight line that is fitted to the measured shifts of 27 sites. How well it ranks similar crystals hasn't been tested.", "Spin–orbit coupling is left out, which can move the gradients at and beside Ir and Sn. In our tests it moved some heavy elements' by next to nothing, and Bi's in Bi₂Se₃ by over half."], "structure": {"cell": {"a": 4.365, "c": 10.327}, "sites": [["La", "2g", 0, 0.5, 0.2335], ["Ir", "1a", 0, 0, 0], ["Ir", "1b", 0.5, 0.5, 0], ["Ir", "2g", 0, 0.5, 0.6387], ["Ga", "1c", 0.5, 0.5, 0.5], ["Ga", "2g", 0, 0.5, 0.8798], ["Sn", "1d", 0, 0, 0.5]], "relaxed_in": "r²SCAN", "starting_structure": "a calculated one from the Alexandria database"}, "values": {"sites": {"Sn": {"isomer_shift_mm_per_s": 1.6, "quadrupole_splitting_mm_per_s": 0.47, "Vzz_1e21_V_per_m2": -5.63, "asymmetry": 0, "Vzz_axis": "along c"}}}, "ground_state": {"method": "r²SCAN", "program": "dft", "energy_above_hull_meV_per_atom": 14, "magnetic_order": "none"}, "notes_on_the_results": {"notes": ["By Löwdin's projections, Sn's valence shell holds 1.28 s and 2.60 p electrons, of which the p orbital along the axis of Vzz holds 0.93 electrons, and the two across it 0.84 each on average. These counts move charge from anions to cations, so they compare only between sites with like neighbours, and to about 0.03 electron. In our tests an imbalance of under 0.2 electron followed the gradient poorly. In a few test crystals an s electron was worth about +3.6 mm/s of shift, and a p electron −0.4."]}, "run_times": {"this_property": ["r²SCAN single point with electric field gradients, 2 runs (10 atoms): 16 s (968 k-points) and 29 s (1,960 k-points) on 16 vCPUs (AMD EPYC).", "r²SCAN single point (10 atoms, 432 k-points): 44 s on 4 vCPUs (AMD EPYC).", "Together these used 15 vCPU-minutes."]}}